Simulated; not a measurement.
{"formula": "KCdZn2(BO3)2F", "space_group": "P-31c", "property": "spin–orbit splittings at the band edges", "method": {"name": "r²SCAN with spin–orbit coupling", "program": "dft", "known_error": "In our tests on 11 semiconductors with no atom heavier than tellurium, r²SCAN's split-off energies were typically 5% under the measured ones (in Carrier and Wei, arXiv:cond-mat/0403409), while its gaps are usually too narrow, and its spin splittings have had only one test against measurement (Sakano et al., arXiv:1205.3005)."}, "notes": ["The bands, and so the gap, were made self-consistent with spin–orbit coupling, with no atom moved.", "The crystal has an inversion, which with time reversal keeps every level twofold, so no band's spins are split.", "Coordinates of k are in the reciprocal axes of the conventional cell.", "The remaining notes are on the crystal's structure and ground state.", "The gap in r²SCAN is typically 20 to 30% too narrow, by our tests."], "values": {"r²SCAN_gap_without_the_coupling_eV": 3.39, "r²SCAN_gap_with_the_coupling_eV": 3.39, "valence_top_at": "near k = (0.62, −0.25, 0.38)", "conduction_bottom_at": "Γ", "valence_spin_splitting_meV": 0, "valence_spin_splitting_coefficient_α_eV_Å": 0, "conduction_spin_splitting_meV": 0, "conduction_spin_splitting_coefficient_α_eV_Å": 0}, "structure": {"cell": {"a": 5.026, "c": 15.094}, "sites": [["K", "2a", 0, 0, 0.25], ["Cd", "2b", 0, 0, 0], ["Zn", "4f", "1/3", "2/3", 0.1165], ["B", "4f", "1/3", "2/3", 0.5953], ["O", "12i", 0.0671, 0.3856, 0.5956], ["F", "2c", "1/3", "2/3", 0.25]], "relaxed_in": "r²SCAN", "starting_structure": "a measured one from the Crystallography Open Database"}, "ground_state": {"method": "r²SCAN", "program": "dft", "energy_above_hull_meV_per_atom": 0, "magnetic_order": "none"}, "notes_on_the_results": {"notes": ["Without the coupling, neither edge is a threefold level that lies clear of the other bands, so no split-off energy is given."]}, "run_times": {"this_property": ["r²SCAN+SOC single point with band energies (26 atoms, 48 k-points, with a search for the band edges over many further k-points): 27 s on 16 vCPUs (AMD EPYC)."]}}